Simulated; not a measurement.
{"material": "amorphous SiO₂/largely crystalline HfO₂ with an oxide layer of 50% Ba and 50% Ca", "family": "dipole layers between amorphous silica and largely crystalline hafnia", "design": {"dopant": "Ca", "codopant": "Ba", "share": 50}, "added_cations_1e14_per_cm2": {"Ba": 3.63, "Ca": 3.63}, "method": "Learned potentials made this structure. NEP89 quenched the two films, and PET-MAD relaxed them, and then, with every mass set to 25 u, melted the middle of the stack at 5000 K, held it at 3200 K for 4.5 ps, cooled it to 1400 K in 9 ps and then to 100 K, and relaxed it. r²SCAN at 500 eV (PAW, Γ point, dipole correction) then relaxed it for up to 12 steps, towards 0.12 eV/Å. Atoms tagged 0 stayed where the potentials put them, and those tagged 2 moved as one body. The undoped stacks' and crystalline oxides' values were calculated beforehand in the DFT code, with the same PAW files. A threshold shift is the vacuum step of a blank, which is the same stack with a layer of HfO₂, less this stack's.", "check_against_measurements": "This method missed its check: for six elements, differences between mean shifts were 0.32 V off, where 0.25 was allowed and predicting no change gives 0.44. That supports a large change's direction, and not its size. The other quantities are unchecked. No measured shift was compared for Ba. No measured shift was compared for Ca.", "limits": "There is no silicon channel, gate metal or fixed charge, and the layer was put at the interface by hand. The potentials have no explicit long-range electrostatics. PET-MAD's energies favour large dipoles more than r²SCAN's do, so it probably exaggerates differences between layers. The slab's free faces can set its gap. The melt's height is fixed by an assumed volume for each oxide, which the added thickness mostly repeats.", "note": "This is one small glass. Its step scatters from glass to glass by 0.6 to 1.2 V, depending on the layer, so only the mean of many is a prediction. A state's shares are as the DFT code divides it among the atoms, and another division would give other shares.", "zero_of_the_shifts": "The blank only adds HfO₂ to HfO₂, which should shift nothing, yet its vacuum step lies 0.26 ± 0.05 V from that of the stack with no layer, for an unknown cause. So the zero of these shifts is unsure by about that much, and those from the blank were mostly more negative than the measured ones.", "threshold_shift_of_all_cells_V": {"mean": -1.093, "standard_error": 0.077, "cells": 128, "mean_from_the_stack_with_no_layer": -0.828}, "r2SCAN": {"vacuum_step_hafnia_less_silica_eV": -1.64, "slab_gap_eV": 3.865, "highest_filled_state_shares": {"O": 0.91, "Si": 0.04, "Hf": 0.0, "Ba": 0.05, "Ca": 0.0}, "lowest_empty_state_shares": {"O": 0.42, "Si": 0.0, "Hf": 0.55, "Ba": 0.02, "Ca": 0.0}, "threshold_shift_V": 0.0, "largest_force_left_eV_per_angstrom": 0.108, "dopants": {"Ba": {"effective_coordination_number": 4.46, "oxygen_bond_angstrom": 2.594, "share_of_its_oxygens_on_Si": 0.72, "share_of_its_oxygens_on_Hf": 0.28}, "Ca": {"effective_coordination_number": 4.74, "oxygen_bond_angstrom": 2.336, "share_of_its_oxygens_on_Si": 0.65, "share_of_its_oxygens_on_Hf": 0.35}}, "Si_O_Si_bridges": 41, "oxygens_on_one_Si": 14, "O_O_bonds": 0}, "HSE06_on_that_structure": {"vacuum_step_hafnia_less_silica_eV": -1.778, "slab_gap_eV": 4.956}, "structure_from_the_learned_potentials": {"cell_angstrom": [10.5, 10.5, 29.0], "elements": "O O Si O Si O Si O O O O Si O Si O O Si O O O O O O Si O O O O Si O O O Si Si Si O O Si O O Si O Si O O Si Si O O Si O Si Si O Si Si O O O O O O O O O O O Si O O Si Si O O Hf Hf O O O Hf Hf O O O O Hf Hf O Hf O Hf Hf O O O O O O O Hf Hf O O O O O O O O O Hf Hf O O O Hf Hf O O Hf O Hf O O O O Hf O Hf Hf O Hf Hf O O O O O Hf O Hf O O O O O O Ba O O Ba Ba O Ba O Ca Ca Ca Ca O", "tags": "0000110011101101010100000011000010000101101100111010111101000110010010101112212211121221222121112122111121111221121212222122211122211222121212211111111111111111", "positions_angstrom": [[2.664, 7.051, 7.492], [5.564, 3.476, 7.964], [6.219, 0.589, 6.993], [2.446, 10.055, 8.903], [4.535, 1.978, 11.244], [5.592, 1.195, 10.342], [6.163, 3.412, 6.463], [1.375, 8.033, 5.459], [4.68, 5.842, 12.613], [6.727, 6.848, 10.068], [2.996, 1.373, 11.303], [8.824, 4.387, 7.281], [0.792, 0.556, 14.807], [5.741, 2.031, 14.274], [7.292, 1.156, 8.105], [9.336, 6.733, 9.919], [5.41, 6.345, 5.97], [4.164, 7.305, 9.71], [6.736, 7.254, 5.66], [9.658, 8.343, 12.069], [0.376, 8.959, 7.711], [8.032, 5.595, 7.961], [9.531, 3.603, 8.521], [0.558, 3.048, 8.543], [3.46, 4.846, 8.542], [6.916, 9.828, 6.259], [4.827, 1.053, 15.168], [8.172, 0.405, 10.406], [0.179, 8.973, 6.112], [4.008, 6.889, 5.275], [3.392, 2.081, 8.564], [5.607, 4.732, 5.646], [0.888, 2.082, 14.225], [7.649, 8.38, 6.451], [3.836, 6.4, 8.419], [9.908, 4.815, 6.14], [5.872, 1.86, 5.996], [1.373, 1.491, 11.029], [5.21, 6.528, 7.568], [3.571, 7.953, 13.847], [7.484, 7.404, 14.941], [7.77, 8.082, 8.061], [5.575, 8.017, 10.238], [0.97, 8.149, 10.105], [9.162, 8.438, 5.813], [3.307, 0.58, 7.941], [7.995, 6.814, 9.04], [0.606, 0.211, 10.34], [2.284, 2.866, 14.403], [0.934, 4.253, 6.035], [0.7, 1.864, 12.482], [4.21, 3.451, 8.827], [6.841, 0.387, 9.608], [8.364, 6.068, 14.488], [0.984, 9.469, 9.204], [4.816, 7.4, 13.042], [0.987, 2.714, 5.413], [4.387, 3.439, 10.466], [1.383, 4.032, 7.564], [1.86, 5.415, 5.402], [4.829, 0.07, 7.689], [1.124, 2.83, 10.06], [6.126, 9.378, 9.564], [2.594, 0.757, 6.486], [7.766, 3.491, 6.481], [7.267, 1.602, 14.076], [0.278, 0.039, 5.606], [2.464, 6.873, 5.872], [5.233, 8.357, 11.774], [0.528, 1.597, 7.795], [10.377, 7.342, 11.048], [1.073, 1.298, 6.265], [0.0, 5.128, 18.157], [7.344, 8.987, 18.052], [8.902, 5.175, 19.507], [2.483, 8.718, 23.304], [1.013, 8.721, 21.91], [2.355, 3.405, 20.026], [8.984, 8.729, 21.703], [2.485, 1.716, 23.303], [8.727, 8.73, 19.576], [10.138, 10.496, 20.075], [10.108, 7.04, 19.906], [1.338, 10.469, 23.724], [6.762, 7.022, 16.345], [2.484, 5.214, 23.301], [10.401, 3.467, 22.188], [10.203, 1.711, 18.103], [7.738, 5.22, 23.288], [3.782, 6.967, 23.674], [5.147, 6.968, 22.198], [3.563, 1.725, 19.624], [3.781, 10.467, 23.679], [7.914, 4.629, 17.779], [10.068, 8.948, 18.042], [4.825, 7.028, 19.997], [8.984, 1.718, 21.706], [7.44, 1.668, 18.006], [1.016, 5.217, 21.905], [5.145, 10.468, 22.201], [3.627, 5.146, 19.46], [2.079, 8.912, 17.856], [0.447, 6.786, 16.118], [2.665, 4.424, 17.752], [3.73, 8.722, 21.718], [7.608, 3.449, 19.977], [2.401, 6.823, 19.248], [4.911, 3.457, 20.027], [4.945, 1.811, 18.088], [6.26, 8.719, 21.905], [5.148, 3.467, 22.198], [1.088, 3.38, 18.504], [10.142, 3.436, 20.052], [6.262, 1.716, 21.911], [7.64, 6.882, 19.488], [10.403, 6.968, 22.187], [3.448, 8.624, 19.531], [9.035, 6.972, 23.656], [6.591, 10.466, 23.723], [7.737, 8.72, 23.29], [8.988, 5.22, 21.703], [6.134, 7.178, 18.175], [1.337, 3.468, 23.725], [9.033, 10.471, 23.666], [3.734, 1.715, 21.717], [2.382, 10.441, 19.905], [0.955, 0.024, 18.517], [4.877, 0.014, 20.069], [7.739, 1.717, 23.294], [10.399, 10.471, 22.191], [3.782, 3.464, 23.674], [6.171, 0.06, 18.543], [8.786, 1.737, 19.635], [6.262, 5.22, 21.904], [6.592, 3.472, 23.719], [1.34, 6.966, 23.719], [5.242, 5.236, 18.147], [9.032, 3.47, 23.659], [0.75, 7.207, 17.976], [3.734, 5.214, 21.718], [6.351, 3.474, 18.438], [1.016, 1.719, 21.909], [6.593, 6.97, 23.718], [7.606, 0.036, 19.975], [5.61, 3.519, 14.984], [8.429, 8.696, 14.86], [0.595, 6.239, 11.982], [2.49, 4.659, 12.299], [5.066, 2.296, 12.73], [4.826, 8.85, 18.052], [8.916, 0.144, 12.55], [3.108, 9.779, 15.321], [10.164, 2.946, 14.867], [8.808, 0.635, 15.892], [6.24, 7.369, 13.89], [6.489, 4.953, 13.514], [10.266, 7.381, 13.987], [3.686, 2.959, 16.136], [9.485, 4.826, 16.004], [2.223, 1.646, 17.969]]}, "structure_after_r2SCAN": {"cell_angstrom": [10.5, 10.5, 29.0], "elements": "O O Si O Si O Si O O O O Si O Si O O Si O O O O O O Si O O O O Si O O O Si Si Si O O Si O O Si O Si O O Si Si O O Si O Si Si O Si Si O O O O O O O O O O O Si O O Si Si O O Hf Hf O O O Hf Hf O O O O Hf Hf O Hf O Hf Hf O O O O O O O Hf Hf O O O O O O O O O Hf Hf O O O Hf Hf O O Hf O Hf O O O O Hf O Hf Hf O Hf Hf O O O O O Hf O Hf O O O O O O Ba O O Ba Ba O Ba O Ca Ca Ca Ca O", "tags": "0000110011101101010100000011000010000101101100111010111101000110010010101112212211121221222121112122111121111221121212222122211122211222121212211111111111111111", "positions_angstrom": [[2.664, 7.051, 7.492], [5.564, 3.476, 7.964], [6.219, 0.589, 6.993], [2.446, 10.055, 8.903], [4.499, 1.969, 11.221], [5.501, 1.178, 10.274], [6.163, 3.412, 6.463], [1.375, 8.033, 5.459], [4.816, 5.578, 12.354], [6.75, 6.837, 10.058], [2.962, 1.363, 11.314], [8.824, 4.387, 7.281], [0.847, 0.445, 14.787], [5.59, 1.702, 14.251], [7.292, 1.156, 8.105], [9.374, 6.736, 9.818], [5.41, 6.345, 5.97], [4.184, 7.336, 9.688], [6.736, 7.254, 5.66], [9.714, 8.29, 11.972], [0.376, 8.959, 7.711], [8.032, 5.595, 7.961], [9.531, 3.603, 8.521], [0.558, 3.048, 8.543], [3.46, 4.846, 8.542], [6.916, 9.828, 6.259], [4.396, 0.835, 14.89], [8.113, 0.643, 10.468], [0.179, 8.973, 6.112], [4.008, 6.889, 5.275], [3.392, 2.081, 8.564], [5.607, 4.732, 5.646], [0.746, 1.955, 14.159], [7.649, 8.38, 6.451], [3.836, 6.4, 8.419], [9.908, 4.815, 6.14], [5.872, 1.86, 5.996], [1.338, 1.442, 11.002], [5.21, 6.528, 7.568], [3.345, 7.427, 13.537], [7.413, 7.09, 14.798], [7.77, 8.082, 8.061], [5.606, 8.001, 10.248], [1.049, 8.094, 10.059], [9.162, 8.438, 5.813], [3.307, 0.58, 7.941], [7.996, 6.809, 9.018], [0.582, 0.158, 10.307], [1.986, 2.96, 14.391], [0.934, 4.253, 6.035], [0.631, 1.732, 12.445], [4.21, 3.451, 8.827], [6.828, 0.44, 9.62], [8.244, 5.764, 14.235], [1.001, 9.436, 9.188], [4.768, 7.096, 12.899], [0.987, 2.714, 5.413], [4.362, 3.43, 10.465], [1.383, 4.032, 7.564], [1.86, 5.415, 5.402], [4.829, 0.07, 7.689], [1.104, 2.8, 10.063], [6.194, 9.386, 9.647], [2.594, 0.757, 6.486], [7.766, 3.491, 6.481], [7.012, 1.006, 14.142], [0.278, 0.039, 5.606], [2.464, 6.873, 5.872], [5.272, 8.225, 11.811], [0.528, 1.597, 7.795], [10.418, 7.29, 10.944], [1.073, 1.298, 6.265], [-0.063, 4.935, 17.943], [7.299, 8.785, 17.852], [8.831, 4.961, 19.286], [2.424, 8.519, 23.082], [0.954, 8.522, 21.689], [2.296, 3.215, 19.838], [8.924, 8.53, 21.482], [2.426, 1.517, 23.082], [8.689, 8.534, 19.358], [10.087, 10.284, 19.849], [10.059, 6.847, 19.684], [1.278, 10.271, 23.503], [6.91, 6.673, 16.28], [2.425, 5.015, 23.08], [10.342, 3.269, 21.966], [10.151, 1.519, 17.914], [7.679, 5.021, 23.066], [3.723, 6.768, 23.452], [5.088, 6.77, 21.976], [3.511, 1.532, 19.411], [3.722, 10.268, 23.457], [7.884, 4.374, 17.56], [10.02, 8.752, 17.814], [4.77, 6.835, 19.795], [8.925, 1.52, 21.484], [7.382, 1.439, 17.787], [0.957, 5.018, 21.683], [5.086, 10.27, 21.979], [3.584, 4.948, 19.248], [2.035, 8.71, 17.644], [0.424, 6.595, 15.91], [2.606, 4.244, 17.575], [3.671, 8.524, 21.496], [7.529, 3.243, 19.735], [2.355, 6.627, 19.037], [4.856, 3.242, 19.789], [4.875, 1.578, 17.866], [6.2, 8.521, 21.683], [5.089, 3.269, 21.976], [1.027, 3.195, 18.325], [10.075, 3.245, 19.842], [6.202, 1.518, 21.69], [7.593, 6.675, 19.304], [10.344, 6.77, 21.965], [3.401, 8.429, 19.306], [8.975, 6.773, 23.434], [6.532, 10.268, 23.501], [7.677, 8.521, 23.068], [8.928, 5.022, 21.481], [6.097, 6.969, 18.004], [1.278, 3.27, 23.503], [8.974, 10.272, 23.445], [3.674, 1.516, 21.496], [2.325, 10.245, 19.686], [0.914, -0.169, 18.298], [4.813, -0.201, 19.853], [7.68, 1.519, 23.072], [10.34, 10.272, 21.969], [3.722, 3.265, 23.452], [6.112, -0.152, 18.338], [8.713, 1.544, 19.415], [6.202, 5.021, 21.682], [6.533, 3.273, 23.497], [1.281, 6.767, 23.498], [5.202, 5.043, 17.948], [8.973, 3.271, 23.437], [0.704, 7.002, 17.77], [3.674, 5.016, 21.496], [6.285, 3.258, 18.16], [0.956, 1.521, 21.687], [6.534, 6.772, 23.496], [7.547, -0.164, 19.769], [5.628, 3.14, 15.083], [8.359, 8.373, 14.673], [0.539, 6.114, 11.849], [2.463, 4.661, 12.308], [5.114, 2.274, 12.695], [4.78, 8.629, 17.825], [8.872, 0.017, 12.519], [2.961, 9.324, 15.071], [9.862, 2.616, 14.698], [8.784, 0.25, 15.813], [6.002, 7.113, 13.994], [6.393, 4.541, 13.429], [10.154, 7.108, 13.807], [3.498, 2.665, 16.0], [9.381, 4.56, 15.806], [2.165, 1.478, 17.783]]}, "run_times": ["melt and quench of 2 cells with the learned potential PET-MAD, 64 runs (160 atoms): 1,966 to 6,242 s each on 4 vCPUs (AMD EPYC, Intel Xeon).", "r²SCAN relaxation, 128 runs (160 atoms): 118 to 1,112 s each on 16 vCPUs (AMD EPYC, Intel Xeon).", "HSE06 single point, 4 runs (160 atoms): 519 to 1,405 s each on 16 vCPUs (AMD EPYC, Intel Xeon)."]}